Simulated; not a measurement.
{"formula": "MgZn2S3", "space_group": "Imm2", "property": "self-trapping of a carrier as a small polaron", "of": {"carrier": "electron"}, "method": {"name": "r²SCAN supercell at one k-point, searched from several distortions in PBEsol, with the carrier's self-interaction avoided by taking its energy from an orbital of the distorted, neutral cell and its forces from a run with a twentieth of it, and corrected for the cell's size", "program": "VASP 6.6.1, with our DFT code for the permittivities, and pydefect 0.10.1 for the correction", "known_error": "In 34 cases in oxides and halides, of which only three were free holes, it agreed with measurement on whether a carrier traps itself."}, "notes": ["A starting distortion around a single atom was calculated for Zn, and for no other element.", "The remaining notes are on the crystal's structure and ground state.", "The gap in r²SCAN is typically 20 to 30% too narrow, by our tests."], "caution": "Some of these results are doubtful; see the notes after them.", "structure": {"cell": {"a": 3.869, "b": 11.63, "c": 5.489}, "sites": [["Mg", "2a", 0, 0, 0], ["Zn", "4d", 0, 0.3315, 0.001], ["S", "2b", 0, 0.5, 0.2335], ["S", "4d", 0, 0.1716, 0.2585]], "relaxed_in": "r²SCAN", "starting_structure": "a calculated one from the Alexandria database"}, "values": {"trapping_energy_eV": 0.0}, "ground_state": {"method": "r²SCAN", "program": "our DFT code", "energy_above_hull_meV_per_atom": 21, "magnetic_order": "none"}, "notes_on_the_results": {"notes": ["The supercell has 48 atoms, and its images lie 9.5 Å apart. In that cell, at one mean-value k-point, away from Γ, VASP relaxed two starting distortions with PBEsol, in which none bound the electron, and then the likeliest of them with r²SCAN. In r²SCAN, at that k-point, the undistorted cell's lowest empty orbital is 58% on S and 37% on Zn, counting only what lies within spheres about the atoms, which would miss much of it if it is s-like.", "No self-trapped electron was found. Held on a single Zn (one with 4 S neighbours), it costs 1.14 eV more than a free electron at the conduction-band bottom, and is on the verge of spreading out. So the trapping energy is given as 0. A large polaron, wider than the cell, isn't ruled out.", "Another form of this crystal is 4 meV per atom lower, so this one may be unstable to a distortion that this supercell can't hold."]}, "run_times": {"this_property": ["Our DFT code, r²SCAN single point (6 atoms, 72 k-points): 8 s on 4 vCPUs (AMD EPYC).", "Our DFT code, r²SCAN DFPT Γ-point phonons, permittivity and Born charges with their ground state (6 atoms, 72 k-points, further k-points of its own for the field's response): 30 s on 4 vCPUs (AMD EPYC).", "pydefect, finite-size charge corrections: 2 s on 4 vCPUs (Intel Xeon)."]}}